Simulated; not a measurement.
{"formula": "K2CdBr2F2", "space_group": "I4/mmm", "property": "electric field gradients and quadrupole couplings", "method": {"name": "r²SCAN+rVV10", "program": "dft", "known_error": "In our tests on 74 crystals, 83 quadrupole couplings of various elements lay typically 10% from the measured ones, and within 25% four times in five, though small ones can be far off."}, "notes": ["The gradients are for atoms at rest. Vzz is the tensor's principal value of largest size. A coupling is the size of eQVzz/h, for the isotope's tabulated quadrupole moment Q (Stone, IAEA, INDC(NDS)-0833, 2021).", "The remaining notes are on the crystal's structure and ground state.", "The gap of a halide in r²SCAN+rVV10 is typically 25 to 35% too narrow, by our tests."], "structure": {"cell": {"a": 4.521, "c": 15.849}, "sites": [["K", "4e", 0, 0, 0.3815], ["Cd", "2a", 0, 0, 0], ["Br", "4e", 0, 0, 0.1686], ["F", "4c", 0, 0.5, 0]], "relaxed_in": "r²SCAN+rVV10", "starting_structure": "a calculated one from the Alexandria database"}, "values": {"sites": {"K": {"Vzz_1e21_V_per_m2": 0.97, "asymmetry": 0.0, "isotope": "39K", "quadrupole_coupling_size_MHz": 1.42, "highest_NQR_line_MHz": 0.708}, "Cd": {"Vzz_1e21_V_per_m2": -3.14, "asymmetry": 0.0}, "Br": {"Vzz_1e21_V_per_m2": 16.6, "asymmetry": 0.0, "Vzz_axis": "along c (towards a neighbouring Cd)", "isotope": "79Br", "quadrupole_coupling_size_MHz": 124, "highest_NQR_line_MHz": 62.1}, "F": {"Vzz_1e21_V_per_m2": 7.32, "asymmetry": 0.28}}}, "ground_state": {"method": "r²SCAN+rVV10", "program": "dft", "energy_above_hull_meV_per_atom": 0, "magnetic_order": "none"}, "notes_on_the_results": {"notes": ["By Löwdin's projections, Br's p orbital along the axis of Vzz holds 1.82 electrons, and the two across it 1.94 each on average. These counts move charge from anions to cations, so they compare only between sites with like neighbours, and to about 0.03 electron. In our tests an imbalance of under 0.2 electron followed the gradient poorly."]}, "run_times": {"this_property": ["r²SCAN+rVV10 single point with electric field gradients (7 atoms, 243 k-points): 12 s on 4 vCPUs (Intel Xeon).", "r²SCAN+rVV10 single point (7 atoms, 243 k-points): 13 s on 4 vCPUs (Intel Xeon).", "Together these used 1.7 vCPU-minutes."]}}